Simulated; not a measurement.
{"formula": "Y5Fe2Cu", "space_group": "I4/mcm", "property": "Bader charges", "method": {"name": "r²SCAN, with Bader's analysis of the density", "program": "our DFT code", "known_error": "In our tests on over 100 crystals, our DFT code's and VASP's mean charges of an element differed by 0.01 e in the median, and by about 0.3 e at most, in perchlorates, where our DFT code's match a calculation with all the electrons."}, "notes": ["Sites are numbered by element in the order of the structure's list, and are given only where an element's atoms differ by 0.05 e or more.", "A Bader charge is not an oxidation state: in a salt it's usually smaller, and in an alloy it also counts how the atoms share the space.", "Our own script averages the atoms' charges, and gives any maximum of the density on a bond between two like atoms of a non-metal or metalloid to those atoms.", "Electrons between the atoms, as in an electride, count as an atom's unless the density has a maximum there.", "The remaining notes are on the crystal's structure and ground state.", "r²SCAN puts the magnetic metals Cr, Fe and Co too low in energy beside many of their compounds, so one that has been made can seem unstable, most of all where that element is among its competing phases.", "r²SCAN can give a metal moments that are too large, or that the real one lacks, and can choose the wrong order."], "values": {"mean_charges_e": {"Y": 1.24, "Fe": -1.9, "Cu": -2.38}, "charges_of_unlike_sites_e": {"Y1": 1.13, "Y2": 1.26}, "mean_basin_volumes_Å3": {"Y": 20.3, "Fe": 28.8, "Cu": 36.7}}, "structure": {"cell": {"a": 7.249, "c": 14.9}, "sites": [["Y", "4c", 0, 0, 0], ["Y", "16l", 0.1764, 0.6764, 0.1451], ["Fe", "8h", 0.3906, 0.8906, 0], ["Cu", "4a", 0, 0, 0.25]], "relaxed_in": "r²SCAN", "starting_structure": "a guess, made by putting other elements into a known structure and scaling its cell"}, "ground_state": {"method": "r²SCAN", "program": "our DFT code", "energy_above_hull_meV_per_atom": 104, "magnetic_order": "ferromagnetic"}, "run_times": {"this_property": ["Our DFT code, r²SCAN single point with Bader charges (16 atoms, 256 k-points, spin-polarised): 60 s on 16 vCPUs (AMD EPYC)."]}}